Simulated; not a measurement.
{"formula": "Cs2Li14Pb3O14", "space_group": "Immm", "property": "effective masses", "method": {"name": "r²SCAN without spin–orbit coupling or phonons, as the bare bands' conductivity masses, averaged over each edge's carriers at 300 K", "program": "The DFT code and BoltzTraP2 26.3.1", "known_error": "We have no test on bands as narrow as its holes', whose masses depend strongly on the functional, and whose real carriers often hop as small polarons, while in our tests the electrons' masses of 12 semiconductors were 8% off HSE06's."}, "notes": ["A carrier's mass is the harmonic mean over directions.", "The distance to the next band is the least at one k-point, among the states within 0.1 eV of the edge.", "Coordinates of k are in the reciprocal axes of the conventional cell.", "The remaining notes are on the crystal's structure and ground state.", "The gap in r²SCAN is typically 20 to 30% too narrow, by our tests."], "values": {"electron_mass_mₑ": 0.62, "electron_masses_by_direction_mₑ": {"along a": 0.46, "along b": 0.72, "along c": 0.79}, "electron_density_of_states_mass_mₑ": 0.61, "effective_density_of_conduction_states_at_300_K_per_cm3": 1.2e+19, "conduction_bottom_at": "Γ", "distance_to_the_next_conduction_band_eV": 0.96, "hole_mass_mₑ": 3.9, "hole_masses_by_direction_mₑ": {"along a": 1.9, "along b": 6.0, "along c": 11}, "hole_density_of_states_mass_mₑ": 6.6, "effective_density_of_valence_states_at_300_K_per_cm3": 4.3e+20, "valence_top_at": "zone-boundary point k = (0.5, 0.5, 0.5)", "distance_to_the_next_valence_band_eV": 0.01}, "structure": {"cell": {"a": 7.323, "b": 7.994, "c": 12.95}, "sites": [["Cs", "4e", 0.2665, 0, 0], ["Li", "4g", 0, 0.3432, 0], ["Li", "8l", 0, 0.3543, 0.2683], ["Li", "16o", 0.2273, 0.3451, 0.1352], ["Pb", "2c", 0.5, 0.5, 0], ["Pb", "4i", 0, 0, 0.2298], ["O", "4f", 0.2056, 0.5, 0], ["O", "8l", 0, 0.1847, 0.3722], ["O", "8l", 0, 0.2208, 0.1318], ["O", "8m", 0.2908, 0, 0.2506]], "relaxed_in": "r²SCAN", "starting_structure": "a calculated one from the Materials Cloud three-dimensional crystals database, as copied in the data set Massive Atomic Diversity"}, "ground_state": {"method": "r²SCAN", "program": "dft", "energy_above_hull_meV_per_atom": 0, "magnetic_order": "none"}, "run_times": {"this_property": ["r²SCAN single point with band energies, 5 runs (33 atoms, 32 k-points): from 24 s (bands at 33 k-points) to 45 s (bands at 261 k-points) on 16 vCPUs (AMD EPYC), summing to 2.9 min.", "BoltzTraP2, band interpolation and Boltzmann transport (33 atoms, 11 bands, 449 irreducible k-points): 7 s on 4 vCPUs (Intel Xeon).", "Together these used 47 vCPU-minutes."]}}